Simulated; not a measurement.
{"material": "amorphous SiO₂/largely crystalline HfO₂ with an oxide layer of 75% Te and 25% Ga", "family": "dipole layers between amorphous silica and largely crystalline hafnia", "design": {"dopant": "Ga", "codopant": "Te", "share": 75}, "added_cations_1e14_per_cm2": {"Ga": 1.81, "Te": 5.44}, "method": "Learned potentials made this structure. NEP89 quenched the two films, and PET-MAD relaxed them, and then, with every mass set to 25 u, melted the middle of the stack at 5000 K, held it at 3200 K for 4.5 ps, cooled it to 1400 K in 9 ps and then to 100 K, and relaxed it. r²SCAN at 500 eV (PAW, Γ point, dipole correction) then relaxed it for up to 12 steps, towards 0.12 eV/Å. Atoms tagged 0 stayed where the potentials put them, and those tagged 2 moved as one body. The undoped stacks' and crystalline oxides' values were calculated beforehand in the DFT code, with the same PAW files. A threshold shift is the vacuum step of a blank, which is the same stack with a layer of HfO₂, less this stack's.", "check_against_measurements": "This method missed its check: for six elements, differences between mean shifts were 0.32 V off, where 0.25 was allowed and predicting no change gives 0.44. That supports a large change's direction, and not its size. The other quantities are unchecked. No measured shift was compared for Ga. No measured shift was compared for Te.", "limits": "There is no silicon channel, gate metal or fixed charge, and the layer was put at the interface by hand. The potentials have no explicit long-range electrostatics. PET-MAD's energies favour large dipoles more than r²SCAN's do, so it probably exaggerates differences between layers. The slab's free faces can set its gap. The melt's height is fixed by an assumed volume for each oxide, which the added thickness mostly repeats.", "note": "This is one small glass. Its step scatters from glass to glass by 0.6 to 1.2 V, depending on the layer, so only the mean of many is a prediction. A state's shares are as the DFT code divides it among the atoms, and another division would give other shares.", "zero_of_the_shifts": "The blank only adds HfO₂ to HfO₂, which should shift nothing, yet its vacuum step lies 0.26 ± 0.05 V from that of the stack with no layer, for an unknown cause. So the zero of these shifts is unsure by about that much, and those from the blank were mostly more negative than the measured ones.", "threshold_shift_of_all_cells_V": {"mean": -0.64, "standard_error": 0.068, "cells": 127, "mean_from_the_stack_with_no_layer": -0.374}, "r2SCAN": {"vacuum_step_hafnia_less_silica_eV": -0.598, "slab_gap_eV": 3.509, "highest_filled_state_shares": {"Si": 0.0, "O": 0.95, "Hf": 0.05, "Te": 0.01, "Ga": 0.0}, "lowest_empty_state_shares": {"Si": 0.0, "O": 0.44, "Hf": 0.04, "Te": 0.5, "Ga": 0.02}, "threshold_shift_V": -0.65, "largest_force_left_eV_per_angstrom": 0.119, "dopants": {"Ga": {"effective_coordination_number": 3.89, "oxygen_bond_angstrom": 1.877, "share_of_its_oxygens_on_Si": 0.38, "share_of_its_oxygens_on_Hf": 0.38}, "Te": {"effective_coordination_number": 3.37, "oxygen_bond_angstrom": 1.934, "share_of_its_oxygens_on_Si": 0.3, "share_of_its_oxygens_on_Hf": 0.6}}, "Si_O_Si_bridges": 43, "oxygens_on_one_Si": 10, "O_O_bonds": 0}, "structure_from_the_learned_potentials": {"cell_angstrom": [10.5, 10.5, 30.0], "elements": "Si O O O O O O Si O Si O O Si O Si Si O O O O O O O Si O Si Si Si O Si O O Si O Si O O O Si Si O O O O O O Si Si O O O O O O Si Si O O O O O Si Si O O O O Si O Si O Si Hf O O Hf O O Hf Hf Hf O O Hf O O Hf O O O O O O Hf Hf O O Hf O O O O O O O O Hf O O Hf O O Hf Hf O O Hf O O O O O O Hf O Hf O O O Hf O O O Hf Hf Hf Hf O O O O O Hf Hf O O Te O Te O O O Te Te O O Te O Te O Ga O O O Ga O O", "tags": "11101010101011101001100101010110001111101001011000011100110100110100000121111222111222112121221211121112111222122122121122212111121221212121222211111111111111111111111", "positions_angstrom": [[7.342, 3.525, 13.568], [2.857, 10.2, 11.235], [4.816, 5.312, 15.971], [4.388, 4.452, 6.297], [1.769, 8.959, 14.73], [7.135, 4.186, 6.23], [2.036, 2.186, 11.914], [8.097, 5.47, 6.605], [7.056, 2.512, 12.333], [2.338, 1.19, 6.041], [6.364, 1.397, 10.028], [5.652, 2.505, 7.674], [5.725, 7.598, 9.873], [6.468, 6.2, 10.326], [9.044, 4.857, 11.541], [0.326, 8.301, 8.666], [8.721, 8.773, 12.195], [5.387, 7.601, 8.274], [7.51, 8.94, 7.208], [6.677, 10.467, 12.211], [0.018, 5.081, 16.343], [2.685, 3.723, 8.009], [7.8, 0.941, 7.798], [0.616, 2.694, 11.216], [9.202, 10.196, 5.652], [6.191, 1.382, 11.635], [0.176, 9.542, 5.984], [2.579, 7.72, 13.956], [9.549, 5.746, 5.904], [3.236, 1.278, 11.255], [9.009, 6.446, 11.176], [5.148, 8.707, 6.012], [6.307, 1.23, 8.446], [0.181, 9.492, 7.598], [2.777, 8.585, 10.914], [5.945, 4.322, 13.78], [9.549, 8.408, 9.634], [2.303, 7.876, 12.324], [7.3, 5.138, 9.366], [5.132, 10.328, 6.269], [8.469, 4.575, 13.023], [1.743, 5.409, 6.069], [5.978, 4.854, 8.51], [0.049, 4.205, 11.463], [0.517, 6.892, 7.876], [3.437, 1.83, 9.742], [4.779, 4.148, 14.88], [0.481, 6.482, 6.302], [0.49, 7.967, 5.516], [2.345, 2.781, 5.583], [3.814, 0.568, 5.723], [7.051, 8.493, 10.27], [4.3, 8.026, 10.563], [10.028, 1.675, 11.883], [2.765, 4.144, 6.439], [6.256, 7.944, 6.944], [8.068, 4.176, 10.415], [6.891, 8.84, 14.18], [8.501, 5.274, 8.18], [4.618, 1.524, 12.037], [6.557, 0.323, 5.606], [7.849, 10.387, 6.537], [7.742, 9.697, 13.116], [1.671, 8.408, 9.699], [1.267, 0.123, 5.411], [0.908, 2.541, 9.627], [5.297, 0.058, 7.894], [2.272, 2.344, 8.754], [1.971, 1.234, 7.625], [5.749, 4.013, 7.12], [7.004, 6.656, 6.325], [8.53, 7.971, 10.8], [9.959, 2.212, 24.153], [7.715, 5.655, 15.85], [4.142, 7.931, 14.237], [0.654, 5.928, 20.508], [7.105, 7.369, 20.974], [3.561, 3.961, 24.58], [2.119, 7.46, 23.058], [4.71, 5.709, 24.146], [2.901, 4.135, 18.849], [7.0, 9.064, 19.006], [6.945, 6.039, 18.753], [9.957, 5.711, 24.162], [5.959, 5.71, 22.561], [6.001, 0.459, 24.528], [6.959, 2.063, 16.59], [1.885, 4.257, 20.776], [8.81, 7.462, 24.589], [4.209, 9.24, 18.955], [8.813, 0.468, 24.588], [1.932, 0.209, 20.912], [8.81, 3.96, 24.584], [4.708, 9.207, 24.152], [0.445, 9.308, 20.482], [0.709, 9.205, 22.577], [8.816, 0.144, 13.904], [9.026, 4.813, 17.568], [6.355, 7.775, 16.455], [0.752, 3.963, 24.526], [8.992, 7.125, 17.448], [4.366, 5.728, 18.649], [6.672, 1.695, 18.685], [3.237, 9.208, 22.764], [4.644, 7.376, 20.597], [1.721, 2.245, 19.134], [3.212, 7.441, 19.111], [8.488, 2.213, 22.764], [0.753, 0.461, 24.526], [7.374, 7.462, 23.055], [8.183, 0.551, 16.978], [3.561, 7.459, 24.579], [9.96, 9.211, 24.164], [5.755, 5.605, 20.373], [8.488, 9.214, 22.777], [3.233, 5.71, 22.763], [8.153, 0.23, 18.921], [0.716, 2.21, 22.571], [7.006, 3.973, 20.922], [7.154, 0.428, 20.902], [0.707, 5.714, 22.575], [3.24, 2.208, 22.77], [6.002, 3.966, 24.527], [5.913, 2.24, 20.451], [3.562, 0.458, 24.583], [5.635, 9.238, 20.459], [9.922, 0.788, 20.05], [3.899, 1.796, 17.832], [1.94, 7.534, 20.866], [7.375, 0.463, 23.06], [9.893, 7.558, 20.874], [8.486, 5.713, 22.774], [6.001, 7.456, 24.522], [8.429, 7.471, 19.443], [7.372, 3.963, 23.055], [2.994, 0.377, 19.194], [4.708, 2.21, 24.159], [2.333, 0.036, 17.028], [5.962, 2.216, 22.576], [4.578, 0.658, 20.466], [0.751, 7.462, 24.536], [5.962, 9.206, 22.57], [2.123, 3.959, 23.054], [2.124, 0.459, 23.056], [1.801, 5.878, 18.833], [9.644, 2.992, 18.386], [0.046, 2.594, 20.038], [7.17, 3.88, 17.364], [3.58, 1.349, 16.006], [3.318, 3.983, 14.256], [5.039, 0.062, 15.886], [7.786, 2.724, 14.884], [0.148, 0.436, 13.312], [8.14, 7.486, 15.775], [2.422, 3.971, 16.807], [1.668, 9.104, 18.879], [1.423, 8.857, 16.712], [4.555, 3.71, 20.052], [1.527, 4.492, 15.176], [9.51, 5.542, 19.401], [6.091, 5.578, 17.169], [9.5, 9.172, 19.032], [2.89, 7.762, 17.006], [1.892, 6.36, 14.578], [5.331, 8.822, 15.235], [0.684, 1.517, 14.646], [5.136, 2.667, 15.644]]}, "structure_after_r2SCAN": {"cell_angstrom": [10.5, 10.5, 30.0], "elements": "Si O O O O O O Si O Si O O Si O Si Si O O O O O O O Si O Si Si Si O Si O O Si O Si O O O Si Si O O O O O O Si Si O O O O O O Si Si O O O O O Si Si O O O O Si O Si O Si Hf O O Hf O O Hf Hf Hf O O Hf O O Hf O O O O O O Hf Hf O O Hf O O O O O O O O Hf O O Hf O O Hf Hf O O Hf O O O O O O Hf O Hf O O O Hf O O O Hf Hf Hf Hf O O O O O Hf Hf O O Te O Te O O O Te Te O O Te O Te O Ga O O O Ga O O", "tags": "11101010101011101001100101010110001111101001011000011100110100110100000121111222111222112121221211121112111222122122121122212111121221212121222211111111111111111111111", "positions_angstrom": [[7.335, 3.642, 13.507], [2.858, 10.236, 11.212], [4.78, 5.512, 15.809], [4.388, 4.452, 6.297], [1.74, 9.104, 14.601], [7.135, 4.186, 6.23], [2.037, 2.222, 11.894], [8.097, 5.47, 6.605], [7.029, 2.616, 12.289], [2.338, 1.19, 6.041], [6.35, 1.47, 10.009], [5.652, 2.505, 7.674], [5.718, 7.611, 9.871], [6.461, 6.212, 10.319], [9.076, 4.896, 11.501], [0.326, 8.301, 8.666], [8.718, 8.802, 12.175], [5.387, 7.601, 8.274], [7.51, 8.94, 7.208], [6.726, 10.554, 12.115], [-0.02, 5.176, 16.176], [2.685, 3.723, 8.009], [7.8, 0.941, 7.798], [0.624, 2.742, 11.194], [9.202, 10.196, 5.652], [6.184, 1.468, 11.612], [0.176, 9.542, 5.984], [2.559, 7.838, 13.892], [9.549, 5.746, 5.904], [3.239, 1.31, 11.245], [9.014, 6.481, 11.14], [5.148, 8.707, 6.012], [6.307, 1.23, 8.446], [0.181, 9.492, 7.598], [2.776, 8.625, 10.877], [5.96, 4.487, 13.669], [9.54, 8.428, 9.61], [2.283, 7.911, 12.262], [7.3, 5.15, 9.363], [5.132, 10.328, 6.269], [8.523, 4.632, 12.988], [1.743, 5.409, 6.069], [5.978, 4.854, 8.51], [0.09, 4.27, 11.4], [0.517, 6.892, 7.876], [3.446, 1.85, 9.731], [4.744, 4.343, 14.724], [0.481, 6.482, 6.302], [0.49, 7.967, 5.516], [2.345, 2.781, 5.583], [3.814, 0.568, 5.723], [7.042, 8.509, 10.253], [4.298, 8.058, 10.544], [10.017, 1.764, 11.876], [2.765, 4.144, 6.439], [6.256, 7.944, 6.944], [8.084, 4.198, 10.404], [6.833, 8.953, 14.088], [8.501, 5.274, 8.18], [4.614, 1.557, 12.036], [6.557, 0.323, 5.606], [7.849, 10.387, 6.537], [7.745, 9.774, 13.052], [1.677, 8.439, 9.663], [1.267, 0.123, 5.411], [0.903, 2.538, 9.611], [5.297, 0.058, 7.894], [2.272, 2.344, 8.754], [1.971, 1.234, 7.625], [5.749, 4.013, 7.12], [7.004, 6.656, 6.325], [8.525, 8.002, 10.78], [9.871, 2.362, 23.984], [7.674, 5.843, 15.681], [4.12, 8.097, 14.156], [0.583, 6.076, 20.338], [7.025, 7.506, 20.808], [3.473, 4.11, 24.411], [2.031, 7.609, 22.889], [4.622, 5.859, 23.977], [2.84, 4.286, 18.688], [6.924, 9.205, 18.86], [6.87, 6.19, 18.596], [9.869, 5.861, 23.993], [5.871, 5.86, 22.392], [5.913, 0.608, 24.358], [6.85, 2.165, 16.472], [1.803, 4.394, 20.596], [8.721, 7.612, 24.42], [4.132, 9.391, 18.812], [8.725, 0.618, 24.419], [1.85, 0.36, 20.736], [8.722, 4.11, 24.414], [4.62, 9.356, 23.983], [0.366, 9.454, 20.316], [0.621, 9.354, 22.408], [8.815, 0.209, 13.849], [8.983, 4.929, 17.399], [6.34, 7.956, 16.376], [0.664, 4.112, 24.357], [8.969, 7.248, 17.304], [4.286, 5.865, 18.5], [6.648, 1.879, 18.545], [3.149, 9.358, 22.595], [4.564, 7.522, 20.435], [1.64, 2.387, 18.957], [3.144, 7.585, 18.953], [8.4, 2.362, 22.595], [0.665, 0.611, 24.358], [7.286, 7.611, 22.886], [8.049, 0.632, 16.821], [3.473, 7.609, 24.41], [9.872, 9.36, 23.995], [5.675, 5.753, 20.212], [8.399, 9.363, 22.608], [3.145, 5.859, 22.594], [8.078, 0.357, 18.771], [0.628, 2.36, 22.402], [6.928, 4.127, 20.754], [7.074, 0.574, 20.735], [0.619, 5.864, 22.406], [3.152, 2.358, 22.601], [5.914, 4.116, 24.358], [5.842, 2.398, 20.3], [3.474, 0.607, 24.414], [5.558, 9.388, 20.301], [9.851, 0.933, 19.887], [3.861, 1.97, 17.68], [1.857, 7.688, 20.687], [7.287, 0.612, 22.891], [9.82, 7.693, 20.702], [8.398, 5.862, 22.605], [5.913, 7.606, 24.354], [8.357, 7.604, 19.288], [7.284, 4.112, 22.886], [2.931, 0.537, 19.042], [4.62, 2.359, 23.99], [2.324, 0.187, 16.865], [5.874, 2.366, 22.407], [4.505, 0.821, 20.295], [0.663, 7.611, 24.367], [5.874, 9.355, 22.401], [2.035, 4.109, 22.885], [2.036, 0.608, 22.887], [1.725, 6.019, 18.658], [9.591, 3.106, 18.201], [-0.025, 2.731, 19.856], [7.118, 4.026, 17.193], [3.532, 1.536, 15.859], [3.298, 4.208, 14.065], [5.023, 0.271, 15.754], [7.76, 2.831, 14.816], [0.137, 0.497, 13.266], [8.105, 7.664, 15.666], [2.398, 4.099, 16.619], [1.594, 9.262, 18.706], [1.373, 9.036, 16.578], [4.478, 3.852, 19.894], [1.488, 4.629, 15.018], [9.443, 5.652, 19.238], [6.074, 5.714, 16.995], [9.427, 9.306, 18.862], [2.825, 7.927, 16.858], [1.848, 6.506, 14.54], [5.292, 8.987, 15.175], [0.644, 1.581, 14.599], [5.065, 2.857, 15.495]]}, "run_times": ["melt and quench of 2 cells with the learned potential PET-MAD, 64 runs (167 atoms): 2,304 to 5,700 s each on 4 vCPUs (AMD EPYC, Intel Xeon).", "r²SCAN relaxation, 128 runs (167 atoms): 124 to 1,288 s each on 16 vCPUs (AMD EPYC, Intel Xeon).", "HSE06 single point, 3 runs (167 atoms): 437 to 602 s each on 16 vCPUs (AMD EPYC)."]}